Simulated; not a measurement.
{"formula": "La2Pt4Ga3", "space_group": "Cmce", "property": "Bader charges", "method": {"name": "r²SCAN, with Bader's analysis of the density", "program": "our DFT code", "known_error": "In our tests on over 100 crystals, our DFT code's and VASP's mean charges of an element differed by 0.01 e in the median, and by about 0.3 e at most, in perchlorates, where our DFT code's match a calculation with all the electrons."}, "notes": ["Sites are numbered by element in the order of the structure's list, and are given only where an element's atoms differ by 0.05 e or more.", "A Bader charge is not an oxidation state: in a salt it's usually smaller, and in an alloy it also counts how the atoms share the space.", "Our own script averages the atoms' charges, and gives any maximum of the density on a bond between two like atoms of a non-metal or metalloid to those atoms.", "Electrons between the atoms, as in an electride, count as an atom's unless the density has a maximum there.", "The values leave out spin–orbit coupling."], "values": {"mean_charges_e": {"La": 1.59, "Pt": -1.14, "Ga": 0.46}, "charges_of_unlike_sites_e": {"Pt1": -1.03, "Pt2": -1.25}, "mean_basin_volumes_Å3": {"La": 19.9, "Pt": 22.8, "Ga": 13.6}}, "structure": {"cell": {"a": 5.748, "b": 15.858, "c": 7.549}, "sites": [["La", "8f", 0, 0.1085, 0.4098], ["Pt", "8e", 0.25, 0.4369, 0.25], ["Pt", "8f", 0, 0.1831, 0.0231], ["Ga", "4a", 0, 0, 0], ["Ga", "8e", 0.25, 0.2714, 0.25]], "relaxed_in": "r²SCAN", "starting_structure": "a calculated one from the Alexandria database"}, "ground_state": {"method": "r²SCAN", "program": "our DFT code", "energy_above_hull_meV_per_atom": 46, "magnetic_order": "none"}, "run_times": {"this_property": ["Our DFT code, r²SCAN single point with Bader charges (18 atoms, 320 k-points): 53 s on 16 vCPUs (Intel Xeon)."]}}